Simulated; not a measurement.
{"property": "migration barrier, by several methods", "host": "Y2O3", "host_structure": "bixbyite", "defect": "interstitial Ni", "charge": 0, "unpaired_electrons": 0, "definition": "The highest point of the lowest path that was found on which the guest can travel without end in at least one direction, counted from the defect's lowest form (a form is a relaxed local minimum), at a fixed charge and spin. As for diffusion in equilibrium, the path needn't pass through that form, though a guest that starts there has to get out of it first. The guest may take a host atom's site while that atom stays beside it (within 3.3 Å for the lowest form, unless the path has a lower one, and about 4.7 Å on the way, or 0.3 Å more in the larger cell). It leaves out the energy to form the defect, and any trapping at others. That path is r²SCAN's, for travel in all three dimensions. A rough first look in r²SCAN tried the charges +2, +1 and 0. This one was taken as the lowest of those over part of the gap. It needn't be the stable one at a given Fermi level.", "in_every_method": "The structures are r²SCAN's, in fixed supercells on the host's r²SCAN lattice, and the other methods' values are at those. A method shares the doubts of those that it builds on. There is no zero-point, thermal or spin–orbit term, and the two functionals have no added dispersion term. The values are for supercells with no spin polarisation, and a state with opposite moments on two parts of the defect can be lower.", "check_against_measurements": "The only measured barriers of interstitials in oxides were of H, Li and He in TiO₂, SnO₂ and In₂O₃. The methods agreed far better with each other than with those. The search can miss a lower form or path, which no later method would mend, and a measured barrier can include trapping or be along a harder direction.", "methods": [{"method": "r²SCAN", "program": "dft", "how": "Plane-wave PAW DFT, on the host's r²SCAN lattice, with the supercell fixed and all atoms free. Forms were relaxed from many starts and joined by climbing-image elastic bands, in r²SCAN at 420 eV, in 80 sites with one mean-value k-point. The search then went on from its low forms and hops in 320 sites with the Γ point. In all it took 96 relaxations and 46 bands in r²SCAN. r²SCAN's barrier is from single points on the deciding structures, at 520 eV with one mean-value k-point. Those runs were made earlier, and aren't among the times below.", "known_error": "It missed 5 measured barriers in oxides by 0.42 eV on average (at worst 1.16 too low).", "barrier_eV": 1.58}, {"method": "HSE06", "program": "dft", "how": "r²SCAN's value, plus the change from r²SCAN to HSE06 in self-consistent single points, in 80 sites at 520 eV with one mean-value k-point.", "known_error": "It missed 5 measured barriers in oxides by 0.44 eV on average (at worst 1.17 too low).", "barrier_eV": 1.59}, {"method": "RPA+ on r²SCAN's orbitals", "program": "dft", "how": "r²SCAN's value, plus the change from r²SCAN to exact exchange with random-phase correlation and a local short-range correction, evaluated once on r²SCAN's orbitals. That is for the whole cell of 80 sites at 500 eV, without the cores' correlation, at the one k-point (½, ½, 0).", "known_error": "It missed 5 measured barriers in oxides by 0.47 eV on average (at worst 1.16 too low). Another k-point moved its change by up to 0.24 eV in a test with a small gap, and by 0.03 or less in four others.", "barrier_eV": 1.51, "each_run_with_its_scf": ["16.1 minutes on 32 vCPUs, with 21 GiB", "16.8 minutes on 32 vCPUs, with 21 GiB"]}, {"method": "RPA+ on HSE06's orbitals", "program": "dft", "how": "HSE06's value, plus the change from HSE06 to exact exchange with random-phase correlation and a local short-range correction, evaluated once on HSE06's orbitals. That is for the whole cell of 80 sites at 500 eV, without the cores' correlation, at the one k-point (½, ½, 0).", "known_error": "It missed 5 measured barriers in oxides by 0.47 eV on average (at worst 1.16 too low). Other k-points moved its change by up to 0.05 eV in five hops in Si and Ge.", "barrier_eV": 1.53, "each_run_with_its_scf": ["21.2 minutes on 32 vCPUs, with 24 GiB", "24.4 minutes on 32 vCPUs, with 24 GiB"]}, {"method": "CCSD(T) embedded in RPA+", "program": "dft", "how": "The value in RPA+ on HSE06's orbitals, plus the change when coupled cluster with singles, doubles and perturbative triples replaces it for 58 electrons on and around 1 Ni, 4 O and 1 Y, in the same cell and at the same k-point. It keeps about 8 to 11 virtual natural orbitals for each occupied one, with an MP2 correction for more. The rest of the crystal stays in RPA+.", "known_error": "It missed 5 measured barriers in oxides by 0.46 eV on average (at worst 1.13 too low). A larger region or more virtual orbitals moved it by up to 0.03 eV in five simple closed-shell hops.", "barrier_eV": 1.58, "each_run_with_its_scf_and_rpa": ["55.2 minutes on 32 vCPUs, with 37 GiB", "49.5 minutes on 32 vCPUs, with 37 GiB"]}], "warnings_in_those_runs": {"correlation_precision": "With these settings, the correlated method runs partly below double precision."}, "structures": {"about": "r²SCAN's places in the smaller cell, in Å, of the atoms near the change, at the minimum and then at the saddle, where like atoms are paired by nearness. The saddle needn't lie beside the minimum, so the arrows needn't show a single hop, and an atom's periodic image may be nearer to the guest than the place that is shown. A star marks CCSD(T)'s region.", "unit_cell_ang": [[10.609, 0.0, 0.0], [0.0, 10.609, 0.0], [0.0, 0.0, 10.609]], "supercell_ang": [[0.0, 10.609, 0.0], [10.609, 0.0, 0.0], [0.0, 0.0, -10.609]], "atoms": ["Ni* 0.00 0.00 0.00 → 1.52 0.77 -0.25", "O* -1.28 1.16 -0.53 → -1.20 1.03 -0.60", "O* 1.27 -1.17 -0.53 → 1.05 -1.11 -0.57", "O* 3.69 1.36 -0.67 → 3.64 1.35 -0.61", "O* 1.29 1.52 1.88 → 1.35 1.49 1.86", "Y* 2.71 -0.01 0.85 → 2.97 -0.26 1.15", "Y 0.00 -0.01 -2.41 → -0.03 0.00 -2.26", "O -1.29 -1.52 1.88 → -1.30 -1.50 1.85", "Y -0.34 2.71 0.85 → -0.33 2.64 0.79", "Y -2.71 0.01 0.85 → -2.67 0.00 0.80", "Y 0.33 -2.72 0.84 → 0.31 -2.67 0.83", "O 1.63 1.38 -3.06 → 1.61 1.39 -3.07", "Y 2.63 2.97 -1.83 → 2.63 2.99 -1.83", "O 1.27 3.82 -0.23 → 1.27 3.85 -0.22", "Y 0.00 0.00 3.11 → 0.00 0.01 3.09", "O 1.62 -1.40 2.34 → 1.58 -1.45 2.39", "O -1.63 1.39 2.34 → -1.60 1.38 2.29"]}, "run_times": ["r²SCAN single point, in the DFT code, 2 runs (81 atoms): 11 to 12 s each on 16 vCPUs (AMD EPYC).", "HSE06 single point, in the DFT code, 2 runs (81 atoms): 56 to 69 s each on 16 vCPUs (AMD EPYC).", "RPA+ single point on r²SCAN's orbitals, in the DFT code, 2 runs (81 atoms): 967 to 1,011 s each on 32 vCPUs (AMD EPYC).", "RPA+ single point on HSE06's orbitals, in the DFT code, 2 runs (81 atoms): 1,271 to 1,466 s each on 32 vCPUs (AMD EPYC).", "CCSD(T) within RPA+ single point on HSE06's orbitals, in the DFT code, 2 runs (81 atoms): 2,975 to 3,317 s each on 32 vCPUs (AMD EPYC)."]}